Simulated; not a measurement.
{"reaction": "SiMe3Et → SiMe3 + Et", "what": "Loss of Et from ethyltrimethylsilane as a radical, in the gas", "ligands": {"Me": "methyl", "Et": "ethyl"}, "about": "Each species is calculated as one uncharged molecule in vacuum, in its lowest form found, whatever its form in a real solid, liquid or vapour. Molecules are chosen to fill series, and some have never been made.", "series": ["Loss of Et from MMe3Et as a radical, in the gas", "Loss of X from SiMe3X as a radical, in the gas", "Loss of Et from SiEtZ3 as a radical, in the gas"], "method": {"program": "The DFT code, in Gaussian basis sets, with all electrons and scalar relativity (X2C).", "structures": "Shapes, conformers and spins were searched with the learned potential OrbMol-v2. The lowest few of each spin were then relaxed in PBE0-D3(BJ), which also gave the harmonic vibrations. That used x2c-TZVPPall on C and H, and the energies' basis on other atoms.", "energies": "Single points on those structures, each with a search for lower electronic states, in x2c-TZVPPall (quadruple zeta from K on) with added diffuse functions, and with no counterpoise correction. Open shells are unrestricted, and so is a singlet where that lowers it. Each species has the spin that is lowest in ωB97M-V, which is the main method. ωB97M(2) is a double hybrid.", "CCSD(T)": "On restricted Hartree–Fock orbitals, in x2c-TZVPPall, plus MP2's change on going to x2c-QZVPPall with added diffuse functions. Hf to Hg instead have cc-pwCVTZ-PP and cc-pwCVQZ-PP, with core potentials. The valence is correlated, with any shells just under it, and the rest is frozen. It isn't extrapolated to a complete basis.", "thermal_terms": "An ideal gas at 1 bar, of rigid rotors with PBE0-D3(BJ)'s unscaled harmonic vibrations. The entropy of modes under about 100 cm⁻¹ is damped by Grimme's formula. Only one conformer counts, so entropies and free energies of floppy molecules are rough. All the methods share these terms, and the spin–orbit shift.", "charges_and_bond_orders": "Intrinsic charges and spin populations come from the DFT code's own form of intrinsic atomic orbitals, and bond orders are Wiberg–Mayer indices in similar orbitals.", "spin_orbit_coupling": "Only degenerate radicals' first-order lowering is counted, from their PBE0 orbitals, or for a free atom from the DFT code's built-in PBE atom."}, "check_against_measurements": "On 36 measured main-group bond enthalpies (nearly all to H, halogens or alkyls, and none of them to Ga or In), ωB97M-V is off by a mean of 10 kJ/mol (3.1%), and passes the marks that were set beforehand. Its changes between like molecules are 18% off, and 40 of the 40 clear ones have the right sign. The other methods' mean errors are PBE0-D3(BJ) 4.7% on 39, r²SCAN-D4 5.4% on 39, ωB97M(2) 3.3%, CCSD(T) 3.3% on 38. Cases that the two ωB97M functionals were probably fitted to don't count for those.", "check_of_the_search": "Of 139 random reactions that were searched again, with 2.5 times the effort and other random starts, 0 of 263 species and 2 of 32 saddles came out over 4 kJ/mol lower. The largest fall in a barrier was 41 kJ/mol (13%). The reaction enthalpies moved by a mean of 0.1 kJ/mol (0.04%). That leaves out 1 whose repeat hadn't ended.", "products_less_reactants": {"enthalpy_at_298_K_kJ_per_mol": {"ωB97M-V": 376.0, "PBE0-D3(BJ)": 350.9, "r²SCAN-D4": 334.2, "ωB97M(2)": 375.2, "CCSD(T)": 368.3}, "agreement": "The 5 values agree on its sign. They span 42 kJ/mol, or 11% of ωB97M-V's.", "its_parts_kJ_per_mol": {"ωB97M-V electronic energy": 390.7, "spin–orbit shift": 0.0, "PBE0-D3(BJ) zero-point energy": -18.9, "heating to 298 K": 4.2}, "PBE0-D3(BJ)_entropy_at_298_K_J_per_mol_K": 187, "ωB97M-V_Gibbs_energy_at_1_bar_kJ_per_mol": {"298 K": 320, "500 K": 282, "700 K": 244}, "D3(BJ)_dispersion's_part_of_PBE0's_value_kJ_per_mol": 12.2}, "the_broken_bond_in_PBE0-D3(BJ)": {"ligand": "Et", "distances_Å": {"Si–C": 1.883}, "bond_order": 0.88, "relaxed_force_constant_N_per_m": 275, "ligand's_intrinsic_charge_e": -0.29, "ligand's_Bader_charge_e": -0.7, "electronic_energy_to_part_the_unrelaxed_fragments_kJ_per_mol": 403, "their_relaxation_afterwards_kJ_per_mol": {"the rest": -1, "the ligand": -37}}, "ceilings_on_the_rate": {"method": "A rough ceiling, as no path was searched: the equilibrium constant, times the rate at which the two products would rejoin if every collision of hard spheres 5 Å across did so, and at most kT/h. A barrier to rejoining, a change of spin or the need to line up makes the real rate lower, perhaps by powers of ten. It's the forward rate alone, in the high-pressure limit, so a small molecule at a reactor's pressure can be far slower, and a surface far faster. The rates aren't checked against measurements, and an error of 10 kJ/mol changes one 8-fold at 300 °C. The methods share their entropies, whose error can be tenfold too, and isn't in the spread.", "200 °C": {"log10_of_the_rate_per_s": {"ωB97M-V": -21.8, "PBE0-D3(BJ)": -19.0, "r²SCAN-D4": -17.1, "ωB97M(2)": -21.7, "CCSD(T)": -20.9}, "spread_across_methods_in_powers_of_ten": 4.6, "in_ωB97M-V": {"set_by": "the products' parting", "ΔH_kJ_per_mol": 376, "log10_of_the_prefactor_of_exp(−ΔH/RT)_per_s": 19.7}}, "300 °C": {"log10_of_the_rate_per_s": {"ωB97M-V": -14.5, "PBE0-D3(BJ)": -12.3, "r²SCAN-D4": -10.7, "ωB97M(2)": -14.5, "CCSD(T)": -13.8}, "spread_across_methods_in_powers_of_ten": 3.8, "in_ωB97M-V": {"set_by": "the products' parting", "ΔH_kJ_per_mol": 375, "log10_of_the_prefactor_of_exp(−ΔH/RT)_per_s": 19.7}}, "400 °C": {"log10_of_the_rate_per_s": {"ωB97M-V": -9.5, "PBE0-D3(BJ)": -7.5, "r²SCAN-D4": -6.2, "ωB97M(2)": -9.4, "CCSD(T)": -8.9}, "spread_across_methods_in_powers_of_ten": 3.2, "in_ωB97M-V": {"set_by": "the products' parting", "ΔH_kJ_per_mol": 374, "log10_of_the_prefactor_of_exp(−ΔH/RT)_per_s": 19.6}}}, "species": [{"species": "SiMe3Et", "name": "ethyltrimethylsilane", "formula": "C5H14Si", "spin": "singlet", "starts_relaxed": {"by the learned potential": 24, "by DFT, until clearly higher": 1}, "in_PBE0-D3(BJ)": {"bonds_to_the_centre": [{"ligand": "Me", "count": 3, "distances_Å": {"Si–C": 1.876}, "bond_order": 0.89, "relaxed_force_constant_N_per_m": 281, "ligand's_intrinsic_charge_e": -0.3}, {"ligand": "Et", "count": 1, "distances_Å": {"Si–C": 1.883}, "bond_order": 0.88, "relaxed_force_constant_N_per_m": 275, "ligand's_intrinsic_charge_e": -0.29}], "angles_degrees": {"C–Si–C": [109, 110]}, "centre's_charge_e": {"intrinsic": 1.18, "Bader": 2.84}, "dipole_moment_D": 0.08, "highest_filled_level_eV": -7.8, "orbital_gap_eV": 7.56, "zero_point_energy_kJ_per_mol": 462.2, "entropy_at_298_K_J_per_mol_K": 405, "strongest_harmonic_infrared_bands_[cm⁻¹,km/mol]": [[852, 151], [872, 133], [1271, 88], [3109, 66], [3126, 73]], "atoms_Å": "Si 0.000 0.000 0.000; C 1.334 -1.227 -0.486; H 2.271 -0.713 -0.715; H 1.532 -1.935 0.322; H 1.047 -1.800 -1.370; C 0.561 0.974 1.502; H 1.482 1.523 1.294; H 0.752 0.313 2.351; H -0.198 1.698 1.807; C -0.310 1.176 -1.429; H -0.624 0.639 -2.327; H -1.091 1.899 -1.183; H 0.595 1.735 -1.678; C -2.157 -1.762 -0.718; C -1.587 -0.921 0.420; H -1.448 -2.526 -1.045; H -3.076 -2.275 -0.426; H -2.393 -1.146 -1.590; H -2.328 -0.186 0.752; H -1.390 -1.555 1.292"}}, {"species": "SiMe3", "name": "trimethylsilicon", "formula": "C3H9Si", "spin": "doublet", "⟨S²⟩_in_ωB97M-V": 0.751, "starts_relaxed": {"by the learned potential": 16, "by DFT, until clearly higher": 1}, "in_PBE0-D3(BJ)": {"bonds_to_the_centre": [{"ligand": "Me", "count": 3, "distances_Å": {"Si–C": 1.879}, "bond_order": 0.93, "relaxed_force_constant_N_per_m": 273, "ligand's_intrinsic_charge_e": -0.28}], "angles_degrees": {"C–Si–C": [110]}, "centre's_charge_e": {"intrinsic": 0.85, "Bader": 2.1}, "centre's_intrinsic_spin_population": 0.89, "dipole_moment_D": 0.73, "highest_filled_level_eV": -5.2, "orbital_gap_eV": 3.71, "zero_point_energy_kJ_per_mol": 287.4, "entropy_at_298_K_J_per_mol_K": 337, "strongest_harmonic_infrared_bands_[cm⁻¹,km/mol]": [[725, 30], [860, 192], [1261, 46], [3029, 30], [3112, 22]], "atoms_Å": "Si 0.000 0.000 0.000; C 0.054 0.152 1.872; H -0.564 -0.611 2.349; H 1.072 0.048 2.250; H -0.323 1.133 2.182; C 1.090 1.308 -0.794; H 0.731 2.309 -0.529; H 1.080 1.225 -1.882; H 2.124 1.222 -0.457; C -1.767 0.159 -0.618; H -2.412 -0.603 -0.177; H -2.173 1.140 -0.350; H -1.819 0.059 -1.704"}}, {"species": "Et", "name": "ethyl radical", "formula": "C2H5", "smiles": "[CH2]C", "spin": "doublet", "⟨S²⟩_in_ωB97M-V": 0.753}], "run_times": ["search over shapes, conformers and spins, with the learned potential OrbMol-v2, 3 runs (7 to 20 atoms): 14 to 35 s each on 4 vCPUs (AMD EPYC, Intel Xeon).", "PBE0-D3(BJ) relaxations and vibrations, in the DFT code (20 atoms): 70 s on 8 vCPUs (AMD EPYC).", "single points in four functionals, with PBE0's charges and bond orders, in the DFT code (20 atoms): 73 s on 8 vCPUs (AMD EPYC).", "PBE0-D3(BJ) relaxations and vibrations, in the DFT code, 2 runs (7 to 13 atoms): 20 to 30 s each on 4 vCPUs (AMD EPYC).", "single points in four functionals, with PBE0's charges and bond orders, in the DFT code, 2 runs (7 to 13 atoms): 19 to 47 s each on 4 vCPUs (AMD EPYC).", "CCSD(T) in a triple-zeta basis, and MP2 in a quadruple-zeta one, in the DFT code, 2 runs (13 to 20 atoms): 43 to 180 s each on 16 vCPUs (AMD EPYC, Intel Xeon).", "CCSD(T) in a triple-zeta basis, and MP2 in a quadruple-zeta one, in the DFT code (7 atoms): 9 s on 4 vCPUs (AMD EPYC).", "PBE0-D3(BJ) single points of the two unrelaxed fragments, in the DFT code (13 atoms): 6 s on 4 vCPUs (AMD EPYC)."]}